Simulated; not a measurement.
{"formula": "Y8IrCu2", "space_group": "C2/m", "property": "relaxed structure and formation energy", "method": {"name": "r²SCAN", "program": "dft", "known_error": "On alloys and other crystals with few anions or none in our tests, it missed measured formation enthalpies by 0.05 eV per atom and volumes by 1.5% on average. Its competing phases and elements may have used any of our builds. Put on one zero, their energies agreed within 0.13 meV per atom in nine of ten, but about one magnetic run in fifty ended in another state."}, "notes": ["A learned potential took the relaxation's first steps, and DFT finished it. No distortion of lower symmetry was looked for, except any that an order of spins or orbitals brings, so the crystal may be unstable against one.", "The values with spin–orbit coupling rest on a further run, with no atom moved and the spins started along c. All the others leave it out.", "The hull is built from a list of measured and predicted phases of these elements, in the same method. Most of those were relaxed by a learned potential and then loosely by DFT, which in a few left the potential's cell as it was.", "In our tests the cohesive energies of 22 transition metals missed by 0.4 eV per atom on average, and a compound carries its elements' errors in proportion.", "The states at the Fermi level are averaged over about 0.1 eV.", "A label such as Y1 counts that element's sites, in the structure's order.", "The formation energy is relative to hcp Y (ferromagnetic in r²SCAN, unlike the real metal; the moments lower that metal by about 40 meV per Y atom), fcc Ir and fcc Cu.", "Our list of phases has no other structure of this formula, so none was compared."], "caution": "Some of these results are doubtful; see the notes after them.", "values": {"formation_energy_eV_per_atom": -0.271, "energy_above_hull_meV_per_atom": 35, "cohesive_energy_eV_per_atom": 4.62, "band_gap_eV": 0.0, "states_at_fermi_level_per_eV_per_atom": 0.66, "unenhanced_sommerfeld_coefficient_mJ_per_K2_per_mol_of_atoms": 1.55, "density_g_per_cm3": 6.02, "volume_Å3_per_atom": 25.85, "magnetic_order": "ferromagnetic", "kind_of_order_is_decided_in_this_method": false, "net_moment_μB_per_formula_unit": 0.66, "formation_energy_with_spin_orbit_eV_per_atom": -0.269, "band_gap_with_spin_orbit_eV": 0.0, "states_at_fermi_level_with_spin_orbit_per_eV_per_atom": 0.65, "dimensions_of_bonding": 3, "is_polar": false, "nearest_neighbours_Å": {"Y–Cu": 2.73, "Y–Ir": 2.89}, "neighbours": {"Y1": "1 Ir at 2.89 Å, 2 Cu at 3.34 Å and 10 Y at 3.40 to 3.81 Å", "Y2": "3 Cu (1 at 2.75 and 2 at 3.13 Å), 1 Ir at 2.96 Å and 9 Y at 3.41 to 3.79 Å", "Y3": "3 Cu (1 at 2.73 and 2 at 3.33 Å) and 8 Y at 3.40 to 3.56 Å", "Y4": "1 Cu at 2.79 Å, 2 Ir at 3.04 Å and 5 Y (1 at 3.27 and 4 at 3.42 Å)", "Ir": "8 Y (2 at 2.89, 2 at 2.96 and 4 at 3.04 Å) [cube]", "Cu": "9 Y at 2.73 to 3.34 Å"}, "lowest_mixture_of_other_formulas": [{"formula": "YCu", "space_group": "Pnma", "share_of_atoms": 0.364, "formation_energy_eV_per_atom": -0.242, "structure_is_from": "the Materials Project"}, {"formula": "Y5Ir2", "space_group": "C2/c", "share_of_atoms": 0.318, "formation_energy_eV_per_atom": -0.685, "structure_is_from": "the Materials Project"}, {"formula": "Y", "share_of_atoms": 0.318}], "energy_above_that_mixture_meV_per_atom": 35}, "structure": {"cell": {"a": 17.379, "b": 5.116, "c": 6.68, "beta": 106.75}, "sites": [["Y", "4i", 0.0892, 0, 0.4373], ["Y", "4i", 0.1674, 0, 0.9771], ["Y", "4i", 0.3008, 0, 0.6718], ["Y", "4i", 0.4655, 0, 0.2036], ["Ir", "2a", 0, 0, 0], ["Cu", "4i", 0.3148, 0, 0.2749]], "relaxed_in": "r²SCAN", "before_relaxation": {"source": "a guess, made by putting other elements into a known structure and scaling its cell", "space_group": "C2/m", "cell": {"a": 17.267, "b": 5.156, "c": 6.822, "beta": 108.93}, "sites": [["Y", "4i", 0.0945, 0, 0.448], ["Y", "4i", 0.1686, 0, 0.9744], ["Y", "4i", 0.3049, 0, 0.6915], ["Y", "4i", 0.47, 0, 0.2118], ["Ir", "2a", 0, 0, 0], ["Cu", "4i", 0.3185, 0, 0.293]]}}, "notes_on_the_results": {"notes": ["The magnetic order is undecided, since a rougher run with opposed spins, which are slight within the atomic spheres, ended near or below parallel spins and wasn't followed up. DFT often gives a metal weak moments that the real one lacks, so this one's may not be real."]}, "run_times": {"relaxation_and_ground_state": ["The learned potential PET-MAD, first guess at the structure, which DFT may not use (11 atoms): 13 s on 4 vCPUs (AMD EPYC).", "r²SCAN single point, 2 runs (11 atoms): 19 s (120 k-points, light settings) and 22 s (36 k-points, spin-polarised) on 4 vCPUs (AMD EPYC).", "r²SCAN single point, 11 runs: from 9 s (11 atoms, 162 k-points, spin-polarised, light settings) to 92 s (22 atoms, 80 k-points, spin-polarised, light settings) on 16 vCPUs, summing to 5.2 min.", "r²SCAN relaxation (11 atoms, 144 k-points, spin-polarised, 6 steps): 67 s on 16 vCPUs (AMD EPYC).", "r²SCAN single point with band energies (11 atoms, 320 k-points, bands at 233 k-points, spin-polarised): 50 s on 16 vCPUs (AMD EPYC).", "r²SCAN single point with density of states (11 atoms, 72 k-points, 576-point k-mesh for the density of states, spin-polarised): 22 s on 16 vCPUs (AMD EPYC).", "r²SCAN+SOC single point with density of states (11 atoms, 72 k-points, 576-point k-mesh for the density of states): 2.0 min on 16 vCPUs (AMD EPYC).", "Together these used 2.6 vCPU-hours."]}}